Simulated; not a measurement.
{"material": "amorphous SiO₂/largely crystalline HfO₂ with an oxide layer of 75% Eu and 25% Pr", "family": "dipole layers between amorphous silica and largely crystalline hafnia", "design": {"dopant": "Eu", "codopant": "Pr", "share": 25}, "added_cations_1e14_per_cm2": {"Eu": 5.44, "Pr": 1.81}, "method": "Learned potentials made this structure. NEP89 quenched the two films, and PET-MAD relaxed them, and then, with every mass set to 25 u, melted the middle of the stack at 5000 K, held it at 3200 K for 4.5 ps, cooled it to 1400 K in 9 ps and then to 100 K, and relaxed it. r²SCAN in VASP at 420 eV (PAW, Γ point, dipole correction) then relaxed it for up to 12 steps, towards 0.12 eV/Å. Atoms tagged 0 stayed where the potentials put them, and those tagged 2 moved as one body. A threshold shift is the vacuum step of a blank, which is the same stack with a layer of HfO₂, less this stack's. The learned potential is poor for open 4f shells, so it melted Y in place of Eu, and only the DFT relaxation tells the two apart. There Eu is trivalent, with its 4f electrons held in the core, so their levels are left out of the gap. The learned potential is poor for open 4f shells, so it melted La in place of Pr, and only the DFT relaxation tells the two apart. There Pr is trivalent, with its 4f electrons held in the core, so their levels are left out of the gap. Our DFT code has no PAW file of Eu, Gd or Yb with 4f in the core, so VASP calculated these cells. The undoped ones are our DFT code's.", "check_against_measurements": "This method missed its check: for six elements, differences between mean shifts were 0.32 V off, where 0.25 was allowed and predicting no change gives 0.44. That supports a large change's direction, and not its size. The other quantities are unchecked. No measured shift was compared for Eu. No measured shift was compared for Pr.", "limits": "There is no silicon channel, gate metal or fixed charge, and the layer was put at the interface by hand. The potentials have no explicit long-range electrostatics. PET-MAD's energies favour large dipoles more than r²SCAN's do, so it probably exaggerates differences between layers. The slab's free faces can set its gap. The melt's height is fixed by an assumed volume for each oxide, which the added thickness mostly repeats.", "note": "This is one small glass. Its step scatters from glass to glass by 0.6 to 1.2 V, depending on the layer, so only the mean of many is a prediction. A state's shares are of its weight inside VASP's PAW spheres, and another division would give other shares.", "caution": "Some of these results are doubtful; see the notes after them.", "zero_of_the_shifts": "The blank only adds HfO₂ to HfO₂, which should shift nothing, yet its vacuum step lies 0.26 ± 0.05 V from that of the stack with no layer, for an unknown cause. So the zero of these shifts is unsure by about that much, and those from the blank were mostly more negative than the measured ones.", "threshold_shift_of_all_cells_V": {"mean": -0.383, "standard_error": 0.066, "cells": 128, "mean_from_the_stack_with_no_layer": -0.118}, "r2SCAN": {"vacuum_step_hafnia_less_silica_eV": -2.874, "slab_gap_eV": 3.033, "highest_filled_state_shares": {"O": 0.9, "Si": 0.0, "Hf": 0.0, "Eu": 0.1, "Pr": 0.0}, "lowest_empty_state_shares": {"O": 0.14, "Si": 0.0, "Hf": 0.86, "Eu": 0.0, "Pr": 0.0}, "threshold_shift_V": 1.199, "largest_force_left_eV_per_angstrom": 0.225, "dopants": {"Eu": {"effective_coordination_number": 5.39, "oxygen_bond_angstrom": 2.307, "share_of_its_oxygens_on_Si": 0.46, "share_of_its_oxygens_on_Hf": 0.62}, "Pr": {"effective_coordination_number": 4.75, "oxygen_bond_angstrom": 2.365, "share_of_its_oxygens_on_Si": 1.0, "share_of_its_oxygens_on_Hf": 0.33}}, "Si_O_Si_bridges": 38, "oxygens_on_one_Si": 20, "O_O_bonds": 0}, "structure_from_the_learned_potentials": {"cell_angstrom": [10.5, 10.5, 30.0], "elements": "O O O Si O O O Si Si Si O O O O Si O O O O O O O O O O Si Si O O O Si Si O Si O O Si O O O Si Si Si O Si O O Si O O O O O O O O Si O Si O O Si Si O Si O Si Si O Si O O O Hf O O Hf O O Hf O O O Hf O O Hf Hf Hf O O Hf Hf O O O Hf Hf O O O O O O O Hf O Hf Hf Hf O O O O O O O Hf O O Hf O O Hf O Hf O O O Hf Hf O Hf O O O O O O O O Hf Hf O O O Eu O O Eu Pr Eu O O O O O O Eu Eu Pr O O Eu", "tags": "10011101101011011000001010011010111000100000101001110010001011000011011122122111111212222111221121222212211112121222111122112111111121211222212111111111111111111111", "positions_angstrom": [[7.177, 9.777, 12.989], [8.244, 7.063, 5.418], [1.873, 1.411, 7.237], [5.135, 6.247, 13.172], [3.604, 6.017, 12.713], [2.339, 6.352, 10.448], [1.326, 9.439, 7.506], [7.52, 5.554, 11.5], [9.804, 2.676, 9.87], [7.905, 9.722, 8.713], [5.121, 0.464, 13.916], [9.821, 8.393, 6.696], [8.655, 6.302, 12.389], [2.721, 8.431, 12.154], [4.308, 3.884, 6.626], [2.682, 0.575, 12.147], [6.019, 3.072, 9.889], [9.495, 9.501, 9.043], [7.973, 9.884, 5.502], [5.726, 4.216, 5.903], [7.394, 2.097, 5.77], [3.8, 10.243, 7.731], [1.014, 10.069, 15.031], [7.485, 3.846, 7.819], [7.589, 5.825, 9.845], [7.238, 3.66, 6.206], [0.405, 1.994, 6.986], [0.477, 2.536, 10.922], [7.492, 3.964, 11.831], [1.698, 5.361, 7.973], [5.06, 8.063, 15.571], [2.68, 9.256, 8.354], [3.644, 3.715, 10.896], [3.215, 9.766, 11.358], [8.422, 1.967, 10.397], [7.784, 0.582, 7.832], [1.443, 4.853, 6.442], [3.001, 4.612, 5.932], [7.685, 1.683, 19.364], [8.394, 4.509, 5.428], [8.338, 4.94, 8.677], [3.43, 1.327, 7.626], [1.965, 6.646, 8.912], [0.536, 7.417, 8.969], [5.888, 0.089, 12.503], [4.382, 4.26, 8.23], [9.464, 4.236, 9.601], [0.031, 8.687, 8.098], [7.431, 8.528, 7.674], [2.532, 9.698, 9.9], [4.832, 9.85, 11.49], [5.226, 7.651, 13.999], [0.649, 3.451, 6.349], [0.347, 5.81, 5.639], [7.203, 9.637, 10.108], [4.195, 2.248, 6.539], [9.213, 5.822, 5.954], [9.158, 5.789, 7.581], [7.067, 2.613, 11.019], [9.852, 1.128, 6.106], [8.083, 10.424, 17.415], [10.049, 9.952, 14.259], [8.248, 0.815, 6.278], [3.086, 7.684, 8.293], [8.273, 8.459, 6.259], [10.147, 2.132, 8.381], [2.376, 6.824, 12.021], [4.444, 3.314, 9.585], [3.798, 1.894, 9.098], [8.617, 1.327, 18.06], [1.038, 6.457, 12.799], [6.108, 6.292, 11.88], [9.185, 1.082, 22.307], [5.261, 9.918, 23.007], [2.268, 4.816, 19.611], [3.988, 2.776, 24.205], [5.46, 6.239, 22.695], [6.992, 4.583, 16.904], [9.419, 8.047, 21.833], [3.199, 8.044, 20.173], [9.958, 5.794, 20.821], [4.102, 4.402, 17.865], [0.193, 5.537, 18.187], [2.881, 7.801, 23.951], [6.464, 8.785, 16.068], [1.093, 4.452, 22.512], [5.354, 2.705, 22.665], [7.815, 1.039, 23.843], [0.423, 6.448, 22.495], [8.764, 6.471, 16.24], [1.476, 6.588, 15.926], [8.469, 8.394, 16.755], [2.641, 4.454, 23.814], [3.442, 9.756, 24.4], [8.798, 3.69, 21.915], [0.283, 9.925, 20.303], [0.022, 2.65, 22.772], [0.332, 4.335, 19.92], [6.06, 8.187, 23.496], [6.909, 6.026, 24.192], [3.847, 4.359, 22.169], [6.375, 4.424, 22.288], [7.082, 6.992, 21.579], [8.775, 9.56, 23.805], [1.186, 8.396, 23.042], [8.939, 4.622, 17.028], [8.484, 2.417, 16.832], [5.323, 4.71, 16.074], [7.512, 3.488, 20.269], [8.036, 7.66, 23.366], [10.213, 9.798, 12.69], [9.184, 2.708, 24.324], [1.938, 2.197, 14.287], [1.51, 2.784, 24.377], [1.611, 6.21, 24.256], [1.165, 0.793, 22.836], [8.001, 7.632, 18.709], [6.422, 7.168, 19.763], [4.794, 2.713, 15.874], [9.008, 3.927, 19.042], [10.272, 9.889, 22.243], [3.914, 7.829, 22.293], [2.113, 0.795, 17.344], [4.212, 4.355, 19.926], [6.198, 0.096, 24.582], [3.468, 2.319, 17.32], [2.992, 10.089, 19.837], [10.239, 1.332, 18.248], [9.398, 8.549, 14.87], [1.355, 0.93, 19.383], [4.775, 0.665, 19.74], [10.297, 8.644, 17.617], [7.947, 4.352, 23.69], [1.814, 3.528, 16.985], [6.478, 0.977, 22.278], [1.535, 7.294, 20.854], [5.46, 2.679, 20.516], [6.708, 2.791, 24.173], [9.339, 6.085, 23.702], [3.864, 0.979, 22.329], [4.066, 6.067, 24.214], [2.088, 5.512, 17.476], [2.74, 1.175, 23.975], [5.026, 0.916, 17.9], [3.234, 2.179, 19.419], [5.379, 9.037, 20.135], [10.183, 7.712, 19.567], [6.389, 5.033, 19.61], [4.508, 6.404, 20.309], [1.762, 8.671, 16.622], [8.615, 8.674, 11.61], [2.98, 0.302, 14.292], [0.661, 2.436, 20.655], [9.99, 4.197, 15.395], [9.228, 0.748, 14.813], [2.576, 7.452, 18.358], [4.774, 6.681, 16.425], [6.341, 1.568, 11.989], [10.113, 6.238, 14.358], [2.169, 2.735, 12.076], [6.816, 0.83, 15.522], [3.776, 9.081, 15.703], [5.566, 5.044, 14.157], [0.334, 2.11, 15.795]]}, "structure_after_r2SCAN": {"cell_angstrom": [10.5, 10.5, 30.0], "elements": "O O O Si O O O Si Si Si O O O O Si O O O O O O O O O O Si Si O O O Si Si O Si O O Si O O O Si Si Si O Si O O Si O O O O O O O O Si O Si O O Si Si O Si O Si Si O Si O O O Hf O O Hf O O Hf O O O Hf O O Hf Hf Hf O O Hf Hf O O O Hf Hf O O O O O O O Hf O Hf Hf Hf O O O O O O O Hf O O Hf O O Hf O Hf O O O Hf Hf O Hf O O O O O O O O Hf Hf O O O Eu O O Eu Pr Eu O O O O O O Eu Eu Pr O O Eu", "tags": "10011101101011011000001010011010111000100000101001110010001011000011011122122111111212222111221121222212211112121222111122112111111121211222212111111111111111111111", "positions_angstrom": [[7.167, 9.594, 12.914], [8.244, 7.063, 5.418], [1.873, 1.411, 7.237], [4.909, 5.954, 13.116], [3.326, 5.848, 12.787], [2.312, 6.309, 10.442], [1.326, 9.439, 7.506], [7.323, 5.422, 11.456], [9.818, 2.673, 9.86], [7.905, 9.722, 8.713], [5.139, 0.28, 13.762], [9.821, 8.393, 6.696], [8.378, 6.24, 12.387], [2.696, 8.343, 12.162], [4.308, 3.884, 6.626], [2.691, 0.492, 12.194], [6.06, 2.955, 9.805], [9.495, 9.501, 9.043], [7.973, 9.884, 5.502], [5.726, 4.216, 5.903], [7.394, 2.097, 5.77], [3.8, 10.243, 7.731], [0.969, 9.884, 14.92], [7.485, 3.846, 7.819], [7.526, 5.791, 9.838], [7.238, 3.66, 6.206], [0.405, 1.994, 6.986], [0.486, 2.562, 10.928], [7.439, 3.84, 11.797], [1.698, 5.361, 7.973], [4.999, 7.791, 15.477], [2.68, 9.256, 8.354], [3.778, 3.715, 10.918], [3.165, 9.682, 11.359], [8.471, 1.902, 10.376], [7.784, 0.582, 7.832], [1.443, 4.853, 6.442], [3.001, 4.612, 5.932], [7.457, 1.421, 19.243], [8.394, 4.509, 5.428], [8.338, 4.94, 8.677], [3.43, 1.327, 7.626], [1.965, 6.646, 8.912], [0.536, 7.417, 8.969], [5.899, -0.086, 12.339], [4.382, 4.26, 8.23], [9.442, 4.234, 9.625], [0.031, 8.687, 8.098], [7.431, 8.528, 7.674], [2.471, 9.667, 9.907], [4.79, 9.727, 11.362], [5.157, 7.352, 13.916], [0.649, 3.451, 6.349], [0.347, 5.81, 5.639], [7.194, 9.617, 10.108], [4.195, 2.248, 6.539], [9.213, 5.822, 5.954], [9.158, 5.789, 7.581], [7.081, 2.486, 10.95], [9.852, 1.128, 6.106], [7.92, 10.131, 17.294], [10.038, 9.666, 14.136], [8.248, 0.815, 6.278], [3.086, 7.684, 8.293], [8.273, 8.459, 6.259], [10.147, 2.132, 8.381], [2.233, 6.772, 12.003], [4.492, 3.296, 9.562], [3.798, 1.894, 9.098], [8.386, 1.051, 17.943], [0.815, 6.484, 12.67], [5.824, 5.972, 11.784], [8.899, 0.779, 22.214], [4.975, 9.615, 22.914], [2.016, 4.527, 19.593], [3.701, 2.473, 24.112], [5.174, 5.936, 22.602], [6.764, 4.223, 16.747], [9.15, 7.736, 21.768], [2.958, 7.743, 20.131], [9.702, 5.452, 20.751], [3.86, 4.15, 17.816], [-0.051, 5.297, 18.138], [2.594, 7.498, 23.858], [6.403, 8.552, 15.901], [0.807, 4.149, 22.419], [5.068, 2.403, 22.572], [7.528, 0.736, 23.75], [0.137, 6.145, 22.402], [8.531, 6.193, 16.191], [1.347, 6.249, 15.862], [8.316, 8.108, 16.679], [2.354, 4.152, 23.721], [3.155, 9.453, 24.307], [8.499, 3.376, 21.832], [0.001, 9.657, 20.242], [-0.264, 2.347, 22.679], [0.086, 4.028, 19.818], [5.774, 7.884, 23.404], [6.623, 5.723, 24.099], [3.561, 4.056, 22.076], [6.089, 4.121, 22.195], [6.802, 6.696, 21.495], [8.488, 9.257, 23.712], [0.9, 8.093, 22.949], [8.699, 4.334, 16.924], [8.283, 2.112, 16.687], [5.068, 4.404, 16.006], [7.261, 3.2, 20.154], [7.75, 7.357, 23.273], [10.211, 9.5, 12.576], [8.897, 2.406, 24.231], [1.852, 2.138, 14.301], [1.224, 2.482, 24.284], [1.325, 5.907, 24.163], [0.878, 0.49, 22.743], [7.721, 7.392, 18.621], [6.167, 6.847, 19.669], [4.427, 2.43, 15.815], [8.758, 3.652, 18.933], [9.986, 9.586, 22.15], [3.628, 7.526, 22.2], [1.902, 0.524, 17.299], [3.925, 4.064, 19.88], [5.912, -0.207, 24.49], [3.233, 2.044, 17.342], [2.685, 9.769, 19.773], [10.0, 1.062, 18.192], [9.345, 8.314, 14.832], [1.09, 0.645, 19.318], [4.451, 0.373, 19.76], [10.128, 8.386, 17.524], [7.661, 4.049, 23.597], [1.516, 3.224, 17.135], [6.192, 0.674, 22.185], [1.301, 6.979, 20.808], [5.207, 2.398, 20.446], [6.422, 2.488, 24.08], [9.053, 5.782, 23.609], [3.578, 0.676, 22.236], [3.78, 5.764, 24.121], [1.839, 5.214, 17.449], [2.454, 0.872, 23.882], [4.712, 0.66, 17.949], [2.934, 1.904, 19.442], [5.076, 8.77, 20.182], [9.951, 7.415, 19.477], [6.176, 4.761, 19.51], [4.282, 6.097, 20.277], [1.652, 8.379, 16.503], [8.596, 8.469, 11.48], [3.052, 0.28, 14.394], [0.362, 2.145, 20.589], [9.786, 3.947, 15.333], [9.169, 0.468, 14.611], [2.393, 7.109, 18.32], [4.754, 6.426, 16.371], [6.379, 1.406, 11.898], [9.885, 5.996, 14.238], [2.23, 2.721, 12.072], [6.939, 0.423, 15.199], [3.73, 8.815, 15.634], [5.272, 4.718, 14.09], [0.188, 1.846, 15.727]]}, "notes_on_the_results": {"known_limit": "Where our DFT code holds a lanthanide's 4f shell in the core, it uses pslibrary's PAW files with an added f projector. That projector was set by agreement with VASP, so a repeat in VASP isn't wholly independent. "}, "run_times": ["melt and quench of 2 cells with the learned potential PET-MAD, 64 runs (164 atoms): 2,054 to 5,279 s each on 4 vCPUs (AMD EPYC, Intel Xeon).", "r²SCAN relaxation in VASP, 128 runs (164 atoms): 1,186 to 5,922 s each on 16 vCPUs (AMD EPYC, Intel Xeon).", "HSE06 single point in VASP, 4 runs (164 atoms): 1,214 to 2,394 s each on 16 vCPUs (AMD EPYC)."]}